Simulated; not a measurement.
{"formula": "Ga2Al4O9", "space_group": "P-3c1", "property": "orbital make-up of the electronic states", "method": {"name": "r²SCAN, with Löwdin's projections of the states", "program": "our DFT code", "known_error": "In our tests on 61 crystals, our DFT code and VASP agreed within 0.05 eV on a centre and 1 point on a share nine times in ten, but another choice of orbitals often changes a share by 10 to 60% of itself, and typically moves a centre by 0.1 eV, or by 0.3 for an early metal's d and 0.7 for a metal's p."}, "notes": ["Our DFT code projects the states on free atoms' orbitals, made orthogonal by Löwdin's method, and our own script averages over energy, so counts and shares are approximate.", "A shell's centre is the mean energy of the middle 80% of its filled states, over all its element's atoms, and its marks are the means around their 10% and 90% points. Its count includes its share of the bonds, so a formally empty shell has one too.", "What a shell has below the lowest energy that is counted, as in the 2s bands of N, O and F, is left out, so its count can be short.", "Energies are from the valence-band top, and states are counted down to −12 eV, or −17 for Ga 4s. A shell may have gaps between its marks, so its centre is a mean and needn't be a level. Weight in a distant band can pull a mark far out, and the centre too.", "The shares of the highest filled and the lowest empty state are means over any states that are degenerate with them. Those within 0.3 eV can differ, since a flatter band nearby can outweigh that state.", "The remaining notes are on the crystal's structure and ground state.", "The gap in r²SCAN is typically 20 to 30% too narrow, by our tests."], "caution": "Some of these results are doubtful; see the notes after them.", "values": {"filled_shells": {"Ga 4s": {"electrons_per_atom": 0.5, "centre_eV": -5.69, "lower_mark_eV": -6.6, "upper_mark_eV": -2.5}, "Ga 4p": {"electrons_per_atom": 0.8, "centre_eV": -3.66, "lower_mark_eV": -5.7, "upper_mark_eV": -1.4}, "Al 3p": {"electrons_per_atom": 0.7, "centre_eV": -3.61, "lower_mark_eV": -5.8, "upper_mark_eV": -1.4}, "O 2p": {"electrons_per_atom": 5.1, "centre_eV": -2.44, "lower_mark_eV": -5.6, "upper_mark_eV": -0.5}}, "shares_within_0.3_eV_of_the_valence_band_top_percent": {"O 2p": 96, "Al 3p": 1, "the rest": 2}, "shares_within_0.3_eV_of_the_conduction_band_bottom_percent": {"Ga 4s": 30, "O 2p": 8, "Al 3p": 2, "Ga 4p": 1, "the rest": 58}, "shares_of_the_highest_filled_state_percent": {"O 2p": 97, "the rest": 2}, "shares_of_the_lowest_empty_state_percent": {"Ga 4s": 32, "O 2p": 5, "the rest": 63}}, "structure": {"cell": {"a": 4.834, "c": 13.153}, "sites": [["Ga", "4c", 0, 0, 0.1448], ["Al", "4d", "1/3", "2/3", 0.0181], ["Al", "4d", "1/3", "2/3", 0.3142], ["O", "6f", 0.3159, 0, 0.25], ["O", "12g", 0.0275, 0.3713, 0.918]], "relaxed_in": "r²SCAN", "starting_structure": "a calculated one from the Alexandria database"}, "ground_state": {"method": "r²SCAN", "program": "our DFT code", "energy_above_hull_meV_per_atom": 14, "magnetic_order": "none"}, "notes_on_the_results": {"notes": ["The rest of the states lies in shells that aren't named, such as most elements' outer s, or in no orbital, as between the atoms. At the conduction-band bottom it is so large that the named shells are a poor description."]}, "run_times": {"this_property": ["Our DFT code, r²SCAN single point with density of states (30 atoms, 108 k-points, 845-point k-mesh for the density of states): 23 s on 16 vCPUs (Intel Xeon)."]}}